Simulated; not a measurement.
{"formula": "Tl2CrCl5", "space_group": "P4/mmm", "property": "altermagnetism and spin splitting", "method": {"name": "r²SCAN+U+rVV10 (U = 1 eV on Cr)", "program": "dft", "known_error": "Its classing of a given order agreed with a second analysis for all 137 antiferromagnets in our tests, so it is as sure as the calculated order and structure."}, "notes": ["The values leave out spin–orbit coupling.", "The remaining notes are on the crystal's structure and ground state.", "In our tests on five chlorides and bromides, the gap in r²SCAN with a U was up to 1.5 eV too narrow.", "r²SCAN+U+rVV10 can choose the wrong magnetic order, or give one to a crystal that really has none."], "values": {"is_altermagnet": false, "largest_spin_moment_within_a_sphere_μB": 2.71}, "structure": {"cell": {"a": 6.885, "c": 4.688}, "sites": [["Tl", "2e", 0, 0.5, 0.5], ["Cr", "1a", 0, 0, 0], ["Cl", "1b", 0, 0, 0.5], ["Cl", "4j", 0.2405, 0.2405, 0]], "relaxed_in": "r²SCAN+U+rVV10 (U = 1 eV on Cr)", "starting_structure": "a calculated one, made by putting other elements into a structure from the Materials Project or the Crystallography Open Database and relaxing it with the learned potential PET-OMat"}, "ground_state": {"method": "r²SCAN+U+rVV10", "program": "dft", "energy_above_hull_meV_per_atom": 53, "magnetic_order": "antiferromagnetic"}, "notes_on_the_results": {"notes": ["In the calculated order, spins are opposed in all of the Cr–Cr pairs at 4.69 Å. The real crystal's pattern can be another.", "It isn't an altermagnet, since a translation takes one spin's atoms to the other's, which makes the two spins' bands the same at every k-point. None of the orders that were searched is one."]}}